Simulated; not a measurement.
{"material": "amorphous SiO₂/largely crystalline HfO₂ with an oxide layer of 75% Te and 25% Dy", "family": "dipole layers between amorphous silica and largely crystalline hafnia", "design": {"dopant": "Te", "codopant": "Dy", "share": 25}, "added_cations_1e14_per_cm2": {"Dy": 1.81, "Te": 5.44}, "method": "Learned potentials made this structure. NEP89 quenched the two films, and PET-MAD relaxed them, and then, with every mass set to 25 u, melted the middle of the stack at 5000 K, held it at 3200 K for 4.5 ps, cooled it to 1400 K in 9 ps and then to 100 K, and relaxed it. r²SCAN in our DFT code at 500 eV (PAW, Γ point, dipole correction) then relaxed it for up to 12 steps, towards 0.12 eV/Å. Atoms tagged 0 stayed where the potentials put them, and those tagged 2 moved as one body. The undoped stacks' and crystalline oxides' values were calculated beforehand in our DFT code, with the same PAW files. A threshold shift is the vacuum step of a blank, which is the same stack with a layer of HfO₂, less this stack's. The learned potential is poor for open 4f shells, so it melted Y in place of Dy, and only the DFT relaxation tells the two apart. There Dy is trivalent, with its 4f electrons held in the core, so their levels are left out of the gap.", "check_against_measurements": "This method missed its check: for six elements, differences between mean shifts were 0.32 V off, where 0.25 was allowed and predicting no change gives 0.44. That supports a large change's direction, and not its size. The other quantities are unchecked. Measured with Dy alone, in other stacks: about −0.25 V from a 1 nm cap, of which an unknown share reached the interface (Van Elshocht et al., Journal of Vacuum Science and Technology B 27, 209, 2009). No measured shift was compared for Te.", "limits": "There is no silicon channel, gate metal or fixed charge, and the layer was put at the interface by hand. The potentials have no explicit long-range electrostatics. PET-MAD's energies favour large dipoles more than r²SCAN's do, so it probably exaggerates differences between layers. The slab's free faces can set its gap. The melt's height is fixed by an assumed volume for each oxide, which the added thickness mostly repeats.", "note": "This is one small glass. Its step scatters from glass to glass by 0.6 to 1.2 V, depending on the layer, so only the mean of many is a prediction. A state's shares are as our DFT code divides it among the atoms, and another division would give other shares.", "caution": "Some of these results are doubtful; see the notes after them.", "zero_of_the_shifts": "The blank only adds HfO₂ to HfO₂, which should shift nothing, yet its vacuum step lies 0.26 ± 0.05 V from that of the stack with no layer, for an unknown cause. So the zero of these shifts is unsure by about that much, and those from the blank were mostly more negative than the measured ones.", "threshold_shift_of_all_cells_V": {"mean": -0.775, "standard_error": 0.076, "cells": 127, "mean_from_the_stack_with_no_layer": -0.503}, "r2SCAN": {"vacuum_step_hafnia_less_silica_eV": -2.677, "slab_gap_eV": 2.781, "highest_filled_state_shares": {"Si": 0.04, "O": 0.95, "Hf": 0.0, "Dy": 0.01, "Te": 0.0}, "lowest_empty_state_shares": {"Si": 0.01, "O": 0.46, "Hf": 0.04, "Dy": 0.0, "Te": 0.49}, "threshold_shift_V": 0.372, "largest_force_left_eV_per_angstrom": 0.06, "dopants": {"Dy": {"effective_coordination_number": 4.86, "oxygen_bond_angstrom": 2.238, "share_of_its_oxygens_on_Si": 0.67, "share_of_its_oxygens_on_Hf": 0.11}, "Te": {"effective_coordination_number": 3.01, "oxygen_bond_angstrom": 1.892, "share_of_its_oxygens_on_Si": 0.17, "share_of_its_oxygens_on_Hf": 0.61}}, "Si_O_Si_bridges": 44, "oxygens_on_one_Si": 8, "O_O_bonds": 0}, "structure_from_the_learned_potentials": {"cell_angstrom": [10.5, 10.5, 30.0], "elements": "Si O Si Si Si O O Si O O Si O O O O O Si O Si O O O O Si O Si Si O O O O Si O O O Si Si Si O O O Si Si Si Si O Si O O O O O O Si O O Si O O O O O O O O O Si O O Si O O Hf Hf O O O O Hf O Hf O O O O O O O Hf O O O O Hf Hf O O O Hf Hf O O Hf Hf O O O Hf O O O O O O O Hf Hf O Hf O O O O O O O O Hf O Hf O Hf Hf O O Hf O Hf O Hf O Hf Hf O Dy O O O O Dy Te Te O O O Te O O O Te O Te O O Te O O", "tags": "00010100000110000111010101100011010000111011011010101100001101001110101121222121112211121121222212212221221122112221221111221112121121122122111111111111111111111111111", "positions_angstrom": [[4.517, 4.554, 6.246], [3.075, 4.313, 6.94], [4.161, 9.939, 6.264], [6.223, 8.23, 11.867], [8.043, 7.101, 6.329], [7.117, 5.156, 14.656], [4.951, 3.144, 5.59], [3.866, 0.668, 8.744], [1.1, 3.578, 8.606], [8.564, 9.489, 8.695], [5.426, 1.963, 6.607], [8.956, 10.196, 11.186], [10.226, 3.597, 13.038], [9.339, 2.092, 8.335], [1.422, 2.11, 6.499], [8.844, 5.83, 5.733], [1.598, 0.598, 7.08], [6.791, 7.302, 13.123], [0.923, 2.544, 12.7], [7.312, 8.236, 10.655], [9.036, 8.365, 6.391], [4.021, 4.345, 10.482], [6.899, 2.22, 7.173], [7.033, 5.654, 13.136], [2.257, 0.732, 8.558], [5.665, 4.517, 10.646], [8.705, 8.927, 10.184], [7.51, 6.721, 7.827], [4.508, 1.939, 7.961], [8.569, 0.456, 6.438], [3.64, 8.006, 13.751], [0.527, 7.61, 11.552], [5.689, 4.797, 7.353], [3.139, 5.671, 12.566], [2.621, 10.382, 6.044], [6.006, 6.187, 8.126], [9.541, 4.578, 6.448], [8.461, 1.982, 6.954], [5.859, 5.06, 12.198], [6.018, 5.778, 9.681], [10.026, 7.96, 10.302], [9.264, 9.726, 7.228], [3.21, 4.226, 11.845], [3.43, 7.29, 12.319], [1.624, 3.633, 7.054], [0.374, 1.096, 12.22], [9.953, 10.271, 12.453], [5.227, 0.574, 5.792], [6.049, 9.702, 12.52], [0.638, 4.596, 6.189], [2.134, 7.751, 11.413], [5.017, 7.252, 7.405], [7.331, 2.021, 13.078], [3.474, 2.171, 14.007], [9.304, 4.631, 8.082], [4.519, 5.859, 5.256], [5.155, 7.275, 5.778], [0.322, 10.137, 7.272], [6.316, 3.081, 10.532], [4.192, 0.794, 13.686], [6.736, 7.377, 5.394], [8.377, 5.306, 12.302], [4.384, 8.617, 5.357], [4.37, 9.854, 7.903], [0.257, 6.034, 11.89], [9.765, 3.828, 10.519], [9.791, 4.716, 11.887], [8.979, 3.137, 5.932], [4.314, 0.631, 10.265], [10.008, 3.449, 8.967], [1.822, 3.4, 11.643], [3.969, 2.836, 15.421], [3.673, 2.916, 23.224], [2.109, 6.6, 20.59], [8.916, 1.505, 22.739], [3.675, 1.544, 24.699], [1.926, 4.034, 22.922], [5.99, 0.48, 18.602], [0.174, 2.919, 23.22], [9.138, 10.431, 13.866], [5.519, 1.517, 20.589], [6.615, 6.158, 18.694], [5.422, 1.505, 22.738], [3.671, 6.803, 24.67], [0.354, 9.107, 17.185], [2.014, 5.104, 15.285], [7.257, 2.727, 21.104], [1.928, 9.29, 22.91], [5.417, 6.851, 20.522], [4.501, 10.477, 16.533], [7.174, 4.364, 24.743], [3.722, 4.65, 17.472], [3.67, 4.361, 24.745], [0.177, 8.174, 23.191], [5.422, 5.512, 24.308], [8.922, 4.031, 22.928], [0.081, 2.641, 21.096], [3.679, 9.6, 24.729], [8.926, 0.249, 24.316], [0.08, 9.174, 19.307], [5.421, 4.032, 22.932], [0.176, 4.364, 24.737], [7.176, 8.17, 23.195], [3.432, 3.694, 19.244], [0.173, 6.804, 24.662], [5.419, 6.759, 22.716], [3.639, 2.662, 21.057], [8.746, 6.693, 20.667], [5.431, 9.288, 22.913], [1.926, 6.763, 22.712], [3.95, 0.206, 20.487], [6.759, 0.411, 15.352], [7.171, 1.546, 24.7], [0.178, 9.601, 24.729], [0.175, 1.545, 24.69], [8.932, 1.266, 20.634], [3.678, 8.171, 23.192], [7.171, 6.804, 24.671], [7.371, 4.093, 19.438], [0.218, 7.693, 21.007], [1.653, 4.794, 19.867], [1.745, 2.374, 19.114], [8.918, 6.76, 22.713], [7.18, 9.601, 24.734], [7.163, 8.052, 21.014], [3.832, 1.709, 18.178], [8.887, 7.952, 19.139], [1.925, 5.512, 24.301], [7.022, 5.477, 20.921], [7.171, 2.918, 23.226], [8.818, 2.602, 19.108], [7.278, 9.29, 19.237], [8.923, 5.512, 24.303], [4.769, 7.624, 11.428], [7.119, 0.196, 20.783], [5.428, 0.25, 24.317], [1.929, 1.507, 22.737], [0.12, 3.619, 19.203], [8.926, 9.289, 22.911], [1.929, 0.25, 24.314], [5.543, 3.2, 19.266], [2.004, 1.064, 20.624], [3.909, 9.848, 18.54], [3.618, 7.834, 21.103], [5.599, 1.408, 11.724], [0.169, 8.817, 12.629], [5.269, 8.489, 19.218], [8.979, 10.434, 19.002], [7.027, 8.592, 17.189], [5.031, 9.495, 14.515], [3.765, 4.863, 15.601], [5.384, 1.586, 17.084], [1.99, 10.017, 19.165], [7.504, 4.086, 17.236], [1.388, 7.344, 18.805], [8.917, 4.545, 16.056], [8.678, 6.421, 16.612], [4.047, 3.142, 12.808], [3.221, 8.401, 17.11], [6.771, 6.772, 16.887], [1.857, 2.204, 13.988], [1.502, 7.669, 16.9], [10.352, 4.194, 17.276], [9.288, 5.078, 19.722], [8.146, 1.4, 14.584], [0.19, 0.071, 20.846], [3.975, 5.516, 20.138]]}, "structure_after_r2SCAN": {"cell_angstrom": [10.5, 10.5, 30.0], "elements": "Si O Si Si Si O O Si O O Si O O O O O Si O Si O O O O Si O Si Si O O O O Si O O O Si Si Si O O O Si Si Si Si O Si O O O O O O Si O O Si O O O O O O O O O Si O O Si O O Hf Hf O O O O Hf O Hf O O O O O O O Hf O O O O Hf Hf O O O Hf Hf O O Hf Hf O O O Hf O O O O O O O Hf Hf O Hf O O O O O O O O Hf O Hf O Hf Hf O O Hf O Hf O Hf O Hf Hf O Dy O O O O Dy Te Te O O O Te O O O Te O Te O O Te O O", "tags": "00010100000110000111010101100011010000111011011010101100001101001110101121222121112211121121222212212221221122112221221111221112121121122122111111111111111111111111111", "positions_angstrom": [[4.517, 4.554, 6.246], [3.075, 4.313, 6.94], [4.161, 9.939, 6.264], [6.114, 8.202, 11.787], [8.043, 7.101, 6.329], [6.898, 5.176, 14.621], [4.951, 3.144, 5.59], [3.866, 0.668, 8.744], [1.1, 3.578, 8.606], [8.564, 9.489, 8.695], [5.426, 1.963, 6.607], [8.833, 10.112, 11.229], [10.162, 3.542, 13.017], [9.339, 2.092, 8.335], [1.422, 2.11, 6.499], [8.844, 5.83, 5.733], [1.598, 0.598, 7.08], [6.697, 7.273, 13.034], [0.837, 2.488, 12.627], [7.196, 8.217, 10.572], [9.036, 8.365, 6.391], [3.967, 4.301, 10.386], [6.899, 2.22, 7.173], [6.91, 5.633, 13.076], [2.257, 0.732, 8.558], [5.607, 4.475, 10.587], [8.621, 8.883, 10.169], [7.51, 6.721, 7.827], [4.508, 1.939, 7.961], [8.569, 0.456, 6.438], [3.567, 7.934, 13.681], [0.437, 7.562, 11.546], [5.689, 4.797, 7.353], [3.056, 5.609, 12.472], [2.621, 10.382, 6.044], [6.006, 6.187, 8.126], [9.541, 4.578, 6.448], [8.461, 1.982, 6.954], [5.758, 5.014, 12.146], [6.002, 5.759, 9.675], [9.92, 7.895, 10.312], [9.264, 9.726, 7.228], [3.128, 4.17, 11.73], [3.342, 7.233, 12.24], [1.624, 3.633, 7.054], [0.269, 1.04, 12.172], [9.867, 10.211, 12.461], [5.227, 0.574, 5.792], [5.933, 9.661, 12.468], [0.638, 4.596, 6.189], [2.038, 7.699, 11.36], [5.017, 7.252, 7.405], [7.295, 1.958, 13.126], [3.393, 2.167, 13.923], [9.304, 4.631, 8.082], [4.519, 5.859, 5.256], [5.155, 7.275, 5.778], [0.322, 10.137, 7.272], [6.284, 3.051, 10.501], [4.156, 0.805, 13.661], [6.736, 7.377, 5.394], [8.295, 5.241, 12.348], [4.384, 8.617, 5.357], [4.37, 9.854, 7.903], [0.168, 5.999, 11.931], [9.712, 3.824, 10.513], [9.712, 4.677, 11.898], [8.979, 3.137, 5.932], [4.291, 0.619, 10.27], [10.008, 3.449, 8.967], [1.74, 3.335, 11.561], [3.836, 2.907, 15.323], [3.387, 2.972, 23.123], [1.832, 6.642, 20.5], [8.631, 1.561, 22.638], [3.39, 1.6, 24.597], [1.64, 4.09, 22.821], [5.705, 0.539, 18.511], [-0.111, 2.975, 23.118], [9.097, 10.377, 13.897], [5.243, 1.576, 20.493], [6.341, 6.218, 18.573], [5.136, 1.561, 22.637], [3.385, 6.859, 24.568], [0.085, 9.123, 17.098], [1.757, 5.06, 15.161], [6.986, 2.786, 21.005], [1.642, 9.346, 22.809], [5.125, 6.91, 20.414], [4.273, 10.513, 16.421], [6.888, 4.42, 24.641], [3.437, 4.733, 17.357], [3.384, 4.417, 24.643], [-0.109, 8.23, 23.089], [5.136, 5.568, 24.207], [8.636, 4.087, 22.826], [-0.185, 2.69, 20.991], [3.394, 9.656, 24.627], [8.641, 0.305, 24.215], [-0.2, 9.229, 19.209], [5.136, 4.088, 22.831], [-0.11, 4.42, 24.636], [6.891, 8.226, 23.093], [3.156, 3.75, 19.122], [-0.113, 6.86, 24.561], [5.133, 6.815, 22.615], [3.347, 2.724, 20.949], [8.458, 6.747, 20.569], [5.145, 9.344, 22.812], [1.64, 6.819, 22.611], [3.667, 0.286, 20.359], [6.658, 0.316, 15.31], [6.885, 1.602, 24.598], [-0.108, 9.657, 24.627], [-0.11, 1.601, 24.588], [8.653, 1.321, 20.532], [3.392, 8.227, 23.091], [6.885, 6.86, 24.57], [7.095, 4.147, 19.341], [-0.065, 7.753, 20.909], [1.379, 4.841, 19.773], [1.466, 2.428, 18.986], [8.632, 6.816, 22.612], [6.894, 9.657, 24.632], [6.869, 8.11, 20.91], [3.573, 1.803, 18.013], [8.6, 8.006, 19.046], [1.639, 5.568, 24.2], [6.726, 5.541, 20.812], [6.885, 2.974, 23.124], [8.55, 2.65, 19.004], [6.993, 9.346, 19.138], [8.638, 5.568, 24.202], [4.67, 7.579, 11.345], [6.839, 0.255, 20.688], [5.143, 0.306, 24.216], [1.644, 1.563, 22.636], [-0.155, 3.685, 19.088], [8.64, 9.345, 22.81], [1.643, 0.306, 24.213], [5.265, 3.26, 19.188], [1.707, 1.139, 20.514], [3.622, 9.908, 18.429], [3.332, 7.894, 21.0], [5.585, 1.392, 11.714], [0.105, 8.768, 12.63], [4.985, 8.552, 19.106], [8.7, 10.486, 18.906], [6.766, 8.633, 17.093], [4.921, 9.471, 14.445], [3.503, 4.916, 15.489], [5.14, 1.616, 16.966], [1.705, 10.089, 19.065], [7.227, 4.118, 17.152], [1.109, 7.377, 18.711], [8.619, 4.574, 15.966], [8.396, 6.443, 16.528], [3.967, 3.102, 12.707], [2.932, 8.439, 17.048], [6.509, 6.829, 16.776], [1.784, 2.144, 13.905], [1.231, 7.697, 16.823], [10.061, 4.322, 17.202], [9.005, 5.112, 19.672], [8.07, 1.305, 14.63], [-0.095, 0.123, 20.751], [3.688, 5.581, 20.02]]}, "notes_on_the_results": {"known_limit": "Where our DFT code holds a lanthanide's 4f shell in the core, it uses pslibrary's PAW files with an added f projector. That projector was set by agreement with VASP, so a repeat in VASP isn't wholly independent. "}, "run_times": ["melt and quench of 2 cells with the learned potential PET-MAD, 64 runs (167 atoms): 2,079 to 9,464 s each on 4 vCPUs (AMD EPYC, Intel Xeon).", "r²SCAN relaxation in our DFT code, 127 runs (167 atoms): 166 to 764 s each on 16 vCPUs (AMD EPYC, Intel Xeon).", "HSE06 single point in our DFT code, 4 runs (167 atoms): 463 to 773 s each on 16 vCPUs (AMD EPYC)."]}